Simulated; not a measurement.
{"formula": "LaPaN2Se", "space_group": "I4mm", "property": "spin–orbit splittings at the band edges", "method": {"name": "r²SCAN with spin–orbit coupling", "program": "dft", "known_error": "In our tests on 11 semiconductors with no atom heavier than tellurium, r²SCAN's split-off energies were typically 5% under the measured ones (in Carrier and Wei, arXiv:cond-mat/0403409), while its gaps are usually too narrow, and its spin splittings have had only one test against measurement (Sakano et al., arXiv:1205.3005)."}, "notes": ["The bands, and so the gap, were made self-consistent with spin–orbit coupling, with no atom moved.", "Coordinates of k are in the reciprocal axes of the conventional cell.", "The remaining notes are on the crystal's structure and ground state.", "Few compounds of Pa have been made, so a missing competing phase is likelier than usual.", "The gap in r²SCAN is typically 20 to 30% too narrow, by our tests."], "structure": {"cell": {"a": 3.942, "c": 12.613}, "sites": [["La", "2a", 0, 0, 0], ["Pa", "2a", 0, 0, 0.3122], ["N", "4b", 0, 0.5, 0.3878], ["Se", "2a", 0, 0, 0.6546]], "relaxed_in": "r²SCAN", "starting_structure": "a calculated one from the Alexandria database"}, "values": {"r²SCAN_gap_without_the_coupling_eV": 1.78, "r²SCAN_gap_with_the_coupling_eV": 1.68, "valence_top_at": "Γ", "conduction_bottom_at": "near k = (0.06, 0.06, 0)", "valence_spin_splitting_meV": 0, "valence_spin_splitting_coefficient_α_eV_Å": 0.09, "conduction_spin_splitting_meV": 96, "conduction_spin_splitting_coefficient_α_eV_Å": 0.4}, "ground_state": {"method": "r²SCAN", "program": "dft", "energy_above_hull_meV_per_atom": 48, "magnetic_order": "none"}, "notes_on_the_results": {"notes": ["Without the coupling, neither edge is a threefold level that lies clear of the other bands, so no split-off energy is given.", "Spins at the valence edge: the band's two branches lie within 1 meV of each other. Near Γ they part by 2αk, with a linear coefficient α of 0.09 eV Å across [0 0 1] and next to nothing along it. The two branches carry next to no spin.", "Spins at the conduction edge: the band's two branches lie 96 meV apart. The edge lies 0.125 Å⁻¹ from Γ, where time reversal makes them meet, and 28 meV lower than the band there. Near Γ they part by 2αk, with a linear coefficient α of 0.40 eV Å across [0 0 1] and next to nothing along it. The spins circle round the point at right angles to k, in Rashba's pattern. Their component along any one axis makes up at most 50% of their squared length, with each direction of k weighted by its splitting squared. Rashba's pattern makes up 100% of the spins' squared length, with the same weights.", "The remaining notes are on the crystal's structure and ground state.", "The crystal lies 48 meV per atom above another structure of this formula, one from our own calculations in space group Amm2."]}, "run_times": {"this_property": ["r²SCAN+SOC single point with band energies (5 atoms, 100 k-points, with a search for the band edges over many further k-points): 7 s on 16 vCPUs (AMD EPYC)."]}}